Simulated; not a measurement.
{"formula": "Rb3Pr3P4S16", "space_group": "P-1", "property": "point defect", "of": {"defect": "Cl on S's site", "site": ["S", "2i", 0.2732, 0.0803, 0.7038]}, "method": {"name": "HSE06 supercell at one k-point, with the atoms held where r²SCAN+rVV10 left them after a search in PBEsol, and corrected for its size", "program": "VASP 6.6.1, with our DFT code for the band gap and the permittivities, and pydefect 0.10.1 for the correction", "known_error": "Twenty donors' levels were 0.13 eV from measured ones on average, but the eight deeper than 0.1 eV were 0.3 off and the worst 1.2; it binds localised holes less deeply than our study in r²SCAN, by up to 2 eV in the widest gaps."}, "notes": ["Only the nearest neighbours are listed, so longer bonds may be left out.", "The remaining notes are on the crystal's structure and ground state.", "Pr is calculated as trivalent, with its 4f electrons held in the core, so their moment and levels are left out. Its PAW file is pslibrary's, regenerated with an added f projector that was set by agreement with VASP.", "The gap in r²SCAN+rVV10 is usually too narrow, but the 4f levels that are left out, above all Pr's and Tb's, can really lie inside a wide gap, and make the real one narrower still."], "caution": "Some of these results are doubtful; see the notes after them.", "structure": {"cell": {"a": 9.267, "b": 10.505, "c": 14.499, "alpha": 83.52, "beta": 87.93, "gamma": 80.34}, "sites": [["Rb", "2i", 0.1105, 0.1901, 0.2537], ["Rb", "2i", 0.231, 0.4207, 0.6492], ["Rb", "2i", 0.2934, 0.9181, 0.923], ["Pr", "2i", 0.2462, 0.4685, 0.9978], ["Pr", "2i", 0.2571, 0.7193, 0.2644], ["Pr", "2i", 0.2681, 0.9836, 0.5254], ["P", "2i", 0.0329, 0.2791, 0.9021], ["P", "2i", 0.0528, 0.7465, 0.489], ["P", "2i", 0.4944, 0.4281, 0.1848], ["P", "2i", 0.4928, 0.0647, 0.6853], ["S", "2i", 0.0011, 0.6839, 0.9612], ["S", "2i", 0.0589, 0.9133, 0.3959], ["S", "2i", 0.0581, 0.876, 0.1244], ["S", "2i", 0.0752, 0.5581, 0.1751], ["S", "2i", 0.1279, 0.5891, 0.4228], ["S", "2i", 0.1569, 0.2522, 0.4667], ["S", "2i", 0.1799, 0.747, 0.6011], ["S", "2i", 0.252, 0.2593, 0.883], ["S", "2i", 0.2732, 0.0803, 0.7038], ["S", "2i", 0.2862, 0.6311, 0.8281], ["S", "2i", 0.3957, 0.9414, 0.1949], ["S", "2i", 0.3943, 0.2885, 0.1389], ["S", "2i", 0.43, 0.4662, 0.314], ["S", "2i", 0.4436, 0.6016, 0.0959], ["S", "2i", 0.4476, 0.1016, 0.3789], ["S", "2i", 0.4511, 0.7852, 0.4058]], "relaxed_in": "r²SCAN+rVV10", "starting_structure": "a measured one from the Crystallography Open Database"}, "values": {"host_band_gap_eV": 3.27, "stable_charges": [1, -1], "transition_levels": [{"charges": "+1/-1", "above_valence_band_eV": 1.63, "below_conduction_band_eV": 1.64}]}, "ground_state": {"method": "r²SCAN+rVV10", "program": "our DFT code", "energy_above_hull_meV_per_atom": 0, "magnetic_order_without_4f_moments": "none"}, "notes_on_the_results": {"notes": ["Charges from +1 to −1 were calculated, in a supercell of 104 atoms whose images lie 12.8 Å apart. There, at one mean-value k-point, away from Γ, VASP relaxed 13 defect structures with PBEsol, and then, with r²SCAN+rVV10, the best at each charge that the defect held. A relaxation stops, often at its first step in the second functional, once it is predicted to gain under 4 meV more in the first or 8 meV in the second, and that gain is counted. One that runs out of steps may have up to 50 meV left. The size correction (after Kumagai and Oba) uses a static permittivity of 6.2 to 9.6 by axis. Of three sites it is on the one that is lowest at a charge of +1, by 0.20 and 0.23 eV in PBEsol. Its other charges were started only there, and on another site its levels may differ. Of the 16 sites that S has, only three were calculated.", "VASP then ran HSE06 on four of the defect's structures and on the perfect cell, with the atoms held. Those are the states that were stable in r²SCAN or might become so, and the hybrid hasn't tested any other charge. The valence-band top is the perfect cell's highest level, moved by r²SCAN's step from its k-point to the true top, and the gap of 3.3 eV is HSE06's by our DFT code. The 4f electrons of Pr are held in the core, so any band edge, level or trapping that they would bring is left out.", "As the Fermi level rises through the gap, the defect's charge goes from +1 to −1. (+1/−1) lies 1.63 eV above the valence-band top and 1.64 eV below the conduction-band bottom. It takes more than one electron at once (negative U), and there the charge 0 lies 0.18 eV higher.", "Counting from the valence-band top, the study from r²SCAN+rVV10's energies, in the same gap, has (+1/0) at 1.56 eV; (0/−1) at 1.63 eV. That study's energy at a charge of 0 isn't plain r²SCAN's, whose self-interaction tends to spread a carrier. The trapped hole's energy is taken from its orbital, as calculated in the same structure without that carrier.", "At a charge of +1, it has 1 P at 2.17 Å and 1 Pr at 3.00 Å, where S had 1 P at 2.02 Å and 1 Pr at 2.89 Å. At a charge of −1, it has 1 Pr at 2.75 Å, 2 Rb at 3.07 to 3.29 Å and 1 P at 3.23 Å, where S had 1 P at 2.02 Å and 1 Pr at 2.89 Å, and lies 1.6 Å off the site.", "With self-interaction taken out, the study in r²SCAN traps a hole 1.63 eV from the valence-band top, at a charge of 0. Methods can differ by half an eV or more on such a carrier, even on one structure.", "HSE06 often makes so wide a gap too narrow, by a few tenths of an eV or, in the widest, by over 2 eV, so levels may lie further from one edge or both than is given, and one just inside the true gap may be missed."]}, "run_times": {"this_property": ["Our DFT code, r²SCAN single point, 2 runs (52 atoms): 21 s (8 k-points) and 33 s (32 k-points) on 16 vCPUs (Intel Xeon).", "Our DFT code, r²SCAN single point with band energies, 4 runs (52 atoms): from 17 s (18 k-points, bands at 4 k-points) to 90 s (8 k-points, bands at 41 k-points) on 16 vCPUs (Intel Xeon), summing to 3.5 min.", "Our DFT code, HSE06 single point with band energies (52 atoms, 4 k-points, bands at 3 k-points): 13 min on 32 vCPUs (Intel Xeon).", "Our DFT code, r²SCAN DFPT Γ-point phonons, permittivity and Born charges with their ground state (52 atoms, 12 k-points, 16-point k-mesh for the field's response in a reduced basis): 2.4 h on 16 vCPUs (AMD EPYC).", "pydefect, finite-size charge corrections, 19 runs: 2 to 4 s each on 4 vCPUs, summing to 47 s.", "Its runs, timed or not, include those on the perfect crystal, and the semilocal search for the defect's structures."]}}